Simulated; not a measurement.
{"formula": "Cu3TaTe4", "space_group": "P-43m", "property": "point defect", "of": {"defect": "interstitial H"}, "method": {"name": "r²SCAN+rVV10 supercell at one k-point, searched from several starting structures in PBEsol, corrected for its size, and set against HSE06's band edges", "program": "VASP 6.6.1, with our DFT code for the band edges and the permittivity, and pydefect 0.10.1 for the correction", "known_error": "Hydrogen's levels were 0.07 eV from measured ones on average in eight semiconductors; formation energies were 0.5 eV off for Schottky and Frenkel pairs, nearly all in halides, and a like calculation of neutral oxygen vacancies was 0.8 eV off."}, "notes": ["Charges from +1 to −1 were calculated, in a supercell of 48 atoms whose images lie 10.2 Å apart. There, at one mean-value k-point, away from Γ, VASP relaxed eleven defect structures with PBEsol, and then, with r²SCAN+rVV10, the best at each charge that the defect held. A relaxation stops, often at its first step in the second functional, once it is predicted to gain under 4 meV more in the first or 8 meV in the second, and that gain is counted. One that runs out of steps may have up to 50 meV left. The size correction (after Kumagai and Oba) uses a static permittivity of 9.2.", "H₂ is taken as no richer than at 1000 K and 1 bar, and all else is at 0 K.", "Only its likeliest places were calculated, so a lower one may have been missed. Only the nearest neighbours are listed, so longer bonds may be left out.", "The remaining notes are on the crystal's structure and ground state.", "r²SCAN+rVV10 puts Cu's and Ag's filled d levels too high, so such a compound's gap is typically 0.6 to 1.1 eV too narrow, and can close."], "structure": {"cell": {"a": 5.903}, "sites": [["Cu", "3c", 0, 0.5, 0.5], ["Ta", "1b", 0.5, 0.5, 0.5], ["Te", "4e", 0.2409, 0.2409, 0.2409]], "relaxed_in": "r²SCAN+rVV10", "starting_structure": "a calculated one from the Materials Project"}, "values": {"host_band_gap_eV": 1.72, "stable_charges": [1, 0, -1], "transition_levels": [{"charges": "+1/0", "above_valence_band_eV": 0.52, "below_conduction_band_eV": 1.19}, {"charges": "0/-1", "above_valence_band_eV": 0.9, "below_conduction_band_eV": 0.82}], "formation_energy_with_fermi_level_at_valence_band_top_eV": {"+1": 1.25, "0": 1.78, "-1": 2.68}, "formation_energy_with_fermi_level_in_mid_gap_eV": 1.78, "growth_for_these_energies": {"favours_the_defect": "most", "chemical_potentials_from_elements_at_0_K_eV": {"H": -0.71}, "in_equilibrium_with": ["H₂ gas at 1000 K and 1 bar"]}, "unpaired_electrons": {"+1": 0, "0": 1, "-1": 0}, "capture_of_a_carrier": {"charge_before": -1, "captures": "hole", "zero_phonon_line_eV": 0.9, "relaxation_energy_eV": 0.14, "mean_phonon_energy_meV": 17, "huang_rhys_factor": 8.3, "classical_barrier_to_nonradiative_capture_eV": 1.07, "emission_peak_if_radiative_eV": 0.76, "emission_width_at_300_K_eV": 0.2}}, "ground_state": {"method": "r²SCAN+rVV10", "program": "our DFT code", "energy_above_hull_meV_per_atom": 0, "magnetic_order": "none"}, "notes_on_the_results": {"notes": ["Aligned by the mean electrostatic potential, HSE06's valence-band top lies 0.35 eV below r²SCAN+rVV10's, and its conduction-band bottom 0.12 eV above r²SCAN+rVV10's, whose gap is 1.25 eV with the supercell's settings. These values leave out spin–orbit coupling, which narrows the ground state's gap by 0.09 eV. Unless it is said below, a deep level stays put while those edges move, so its depth changes by that edge's shift.", "At a charge of +1, it has 1 Cu at 1.58 Å and 1 Te at 1.83 Å. At a charge of 0, with one unpaired electron and 54% of the atoms' spin on one Cu, two Te and one H, it has 1 Cu at 1.70 Å and 1 Ta at 1.86 Å. At a charge of −1, it has 1 Ta at 1.79 Å.", "At a charge of −1 the defect can capture a hole from the valence-band top, which frees 0.90 eV. The atoms then move, by 4.1 amu^½ Å in mass-weighted distance, and give 0.14 eV to phonons, so the emission peaks at 0.76 eV. By the forces that set off that motion, the phonons' mean energy is 17 meV, and so the Huang–Rhys factor is 8.3. That makes the band 0.11 eV wide at half its height in the cold, and 0.20 eV at 300 K. The two states' parabolas cross 1.1 eV up, which is the classical barrier to capture without light. Any error in HSE06's gap passes into these energies. Stiff modes rule the phonons' mean energy, so the Huang–Rhys factor is a lower bound. In our tests in GaN, this method's emission peaks were 0.15 to 0.9 eV too low."]}, "run_times": {"this_property": ["Our DFT code, r²SCAN single point, 2 runs (8 atoms): 6 s (54 k-points) and 14 s (256 k-points) on 4 vCPUs.", "Our DFT code, r²SCAN single point with band energies, 3 runs (8 atoms): from 7 s (5×5×5 k-mesh, bands at 4 k-points) to 19 s (54 k-points, bands at 29 k-points) on 4 vCPUs, summing to 38 s.", "Our DFT code, HSE06 single point with band energies (8 atoms, 5×5×5 k-mesh, bands at 6 k-points): 1.9 min on 16 vCPUs (Intel Xeon).", "Our DFT code, r²SCAN DFPT Γ-point phonons, permittivity and Born charges with their ground state (8 atoms, 5×5×5 k-mesh, further k-points of its own for the field's response): 22 s on 16 vCPUs (AMD EPYC).", "pydefect, finite-size charge corrections, 12 runs: 2 to 3 s each on 4 vCPUs, summing to 28 s.", "Its runs, timed or not, include those on the perfect crystal, and any on an element, but not those behind its hull of competing phases."]}}